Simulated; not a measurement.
{"formula": "Ba5H(BO3)3", "space_group": "C222_1", "property": "refractive index and optical absorption", "method": {"name": "r²SCAN by independent particles, moved to HSE06's gap, without excitons, local fields, phonons or spin–orbit coupling", "program": "dft", "known_error": "In our tests on 54 crystals with direct gaps over 1.2 eV, it missed the refractive index measured below the gap by 3% on average, while Abbe numbers were about a quarter too high, and absorption near the edge was often only half the measured."}, "notes": ["Coordinates of k are in the reciprocal axes of the conventional cell.", "The remaining notes are on the crystal's structure and ground state.", "The gap in r²SCAN is typically 20 to 30% too narrow, by our tests."], "values": {"refractive_index_at_long_wavelengths": 1.75, "electronic_permittivity": 3.07, "refractive_index_at_589_nm": 1.78, "refractive_index_at_589_nm_by_polarisation": {"along a": 1.78, "along b": 1.78, "along c": 1.77}, "birefringence_at_long_wavelengths": 0.013, "birefringence_at_589_nm": 0.013, "abbe_number": 44, "onset_of_direct_absorption_at_1_per_μm_eV": 5.2, "onset_above_band_gap_eV": 0.09, "onset_of_direct_absorption_at_10_per_μm_eV": 5.57, "direct_absorption_at_589_nm_per_μm": 0, "efficiency_of_an_ideal_solar_cell_0.5_μm_thick_by_direct_absorption_percent": 0.0}, "structure": {"cell": {"a": 10.403, "b": 14.939, "c": 7.676}, "sites": [["Ba", "4a", 0.233, 0, 0], ["Ba", "4b", 0, 0.3645, 0.25], ["Ba", "4b", 0, 0.6432, 0.25], ["Ba", "8c", 0.1263, 0.125, 0.5411], ["H", "4b", 0, 0.0368, 0.25], ["B", "4a", 0.6322, 0, 0], ["B", "8c", 0.1989, 0.2112, 0.966], ["O", "4a", 0.4985, 0, 0], ["O", "8c", 0.1217, 0.1506, 0.8796], ["O", "8c", 0.1497, 0.2937, 0.0129], ["O", "8c", 0.174, 0.3101, 0.5041], ["O", "8c", 0.1976, 0.4968, 0.8438]], "relaxed_in": "r²SCAN", "starting_structure": "a guess, made by putting other elements into another crystal's structure, and relaxing or resizing it with learned potentials"}, "ground_state": {"method": "r²SCAN", "program": "dft", "energy_above_hull_meV_per_atom": 0, "magnetic_order": "none"}, "notes_on_the_results": {"notes": ["Every transition is moved up by 0.92 eV, which makes the least direct gap 5.11 eV, as in HSE06. That is also its band gap.", "The transition across r²SCAN's least direct gap, at the zone-boundary point k = (0, 1, 0), is weak: its Kane energy 2|p|²/m is 0.02 eV, as a mean over polarisations (0.00 along a, 0.00 along b and 0.07 along c). The first transition at that point whose mean Kane energy is 1 eV or more lies 1.48 eV higher.", "Some polarisation reaches 1 per μm at 5.16 eV, and at 5.32 eV all of them do, a spread of 0.16 eV. By axis, it is first reached at 5.31 eV along a, 5.16 eV along b and 5.31 eV along c.", "Up to 12 eV, the mean ε₂, smoothed by 0.1 eV, has peaks of 0.57 at 5.6 eV and 3.7 at 8.7 eV.", "The onsets share the error of HSE06's gap. In our tests on crystals other than halides to which it gave 4 to 6 eV, HSE06 missed 14 measured band gaps by 0.4 eV on average, nearly always too narrow, and 28 edges of absorption by as much, either way."]}, "run_times": {"this_property": ["HSE06 single point with band energies (36 atoms, 8 k-points, bands at 3 k-points): 47 s on 16 vCPUs (Intel Xeon).", "r²SCAN single point with independent-particle optics (36 atoms, 36 k-points, 285 bands, k·p interpolation between the k-points): 6.4 min on 4 vCPUs (Intel Xeon).", "r²SCAN single point with independent-particle optics (36 atoms, 36 k-points, 1 k-point for the optics, 117 empty bands): 50 s on 16 vCPUs (Intel Xeon).", "Together these used 51 vCPU-minutes."]}}